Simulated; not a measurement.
{"step": "Mo((CH3)3CN)2(N(CH3)2)2* → Mo((CH3)3CN)(N(CH3)2)2* + (CH3)3CN*", "covered_by": "Mo*, 32 in the cell, or 19.4 a nm²", "face": "tetragonal MoSi₂(112)", "about": "Part of a network of reactions for the thermal atomic layer deposition of MoSi2 on itself. The slab was cut from the crystal at rev-vdW-DF2's lattice (a = 3.215, c = 7.867 Å), and is 8.3 Å thick, with its lowest 57% of atoms held and Si outermost. In rev-vdW-DF2 it had the lowest surface energy of 19 endings of 9 low-index faces that aren't polar, each in its smallest cell, at chemical potentials midway between those of the film's equilibria with its two neighbouring solids. In rev-vdW-DF2's tests of this slab with Cl, CO and an adatom, a finer k-mesh than the energies' moved an energy of adsorption by up to 0.02 eV (1.8%), a wider cell (where the site was the same) by 0.03 eV (2.3%), and more held layers by 0.09 eV (7.4%), where the percentages are of those energies' mean size. Its outer atoms shift off their symmetric places, in patterns that lie within 0.02 eV a cell of one another. The film is taken to be this form of the crystal, though it may grow in another, or be amorphous.", "method": "Plane-wave PAW DFT in our DFT code. rev-vdW-DF2 made the structures and vibrations, from starts that learned potentials proposed, and r²SCAN+rVV10, optB88-vdW and RPBE are single points on those structures. optB88-vdW is close kin to rev-vdW-DF2, so their agreement shows little. RPBE has no dispersion, so it binds large fragments too weakly, to the slab and to each other. A star marks what is adsorbed. Energies are electronic, with no zero-point energy unless they say so. PET-MAD ran with D3 dispersion. The slab is Mo32Si80, with its lowest 64 atoms held, in a cell of 1.65 nm² by 30 Å, with a dipole correction. Its k-mesh is 2×2 shifted for structures and 2×2 shifted for energies, which are extrapolated from a Gaussian smearing of 0.2 eV. Each energy had a search for lower electronic states. rev-vdW-DF2's also tested for a magnet, and the other methods have spin only where it found one. In a bond or a structure the slab's atoms are marked (s) and the layer's (l), and z is from the slab's highest atom under the layer alone. Atoms count as bonded within 1.22 times the sum of their covalent radii plus 0.1 Å, and hollows of different stacking aren't told apart. Wavenumbers are with the slab held still, so by the reduced mass the stretch of a bond to one of its atoms is too low, by up to about half where that atom is much the lighter. The layer is held still too, so the stretch of a heavy atom's bond to one of its light atoms can be several times too low. The layer serves as the surface. Its atoms stay near their places in the lowest arrangement found in which all touch the slab, and none of the slab's moves by over about 1.8 Å. Each energy is taken against that layer alone. Whatever the equation names is added to the whole layer. Whether such a layer would form, or last at a process's temperature, isn't tested here. Each reactant and product is at its lowest found, in a cell of its own with the whole layer.", "the_layer_alone_in_rev-vdW-DF2": {"copies_by_their_bonds": {"Mo to 2 Si": 8, "Mo to 1 Mo and 3 Si": 8, "Mo to 2 Mo and 5 Si": 8, "Mo to 1 Si": 8}, "contacts_of_bonding_length_between_copies": {"Mo–Mo": 88}}, "search": "The learned potential PET-MAD began 18 scans and 40 guesses with the bonds half made, and refined the lowest. DFT tried 2 of its lowest paths, and a lower one may exist. Moves between sites are taken to be faster than the step.", "known_errors": ["Against 15 barriers of small molecules on Ru, Rh, Ir and NiAl, derived from measurements (three are those of functionals that match molecular beams, one of them RPBE), the mean absolute error was 0.41 eV (46% of the mean size) in rev-vdW-DF2, 0.50 (55%) in r²SCAN+rVV10, 0.35 (39%) in optB88-vdW and 0.16 (18%) in RPBE. On average rev-vdW-DF2 put the 7 from the gas 0.56 eV (77%) too low, the 5 splittings on the surface 0.29 eV (31%) too low and the 3 recombinations 0.28 eV (22%) too high. In rev-vdW-DF2, 29 differences between them of over 0.2 eV (0.87 on average) were 58% off, and 86% had the right sign. So rev-vdW-DF2 missed our pass mark (0.2 eV and 25%, with differences under 50% off and 85% right in sign). RPBE met it. Trends between faces are barely tested. No measured case had a halogen, a precursor or a large ligand, or was on Mo or a silicide.", "In all 26 whole reactions that were checked against tabulated enthalpies (of metal halides, carbonyls and RuO₄), all four methods put the way from the gaseous precursor to the film too far uphill, by a mean 1.6 to 1.9 eV a molecule (47% to 57% of the mean size). Their spread doesn't show this error, and how it's shared among the steps is unknown.", "That check is of clean faces. Among spectators only two values were checked, water's binding among O on Ru and CO's barrier to burning among O on Rh (with 0.44 of a layer, against the measured 0.5), and the mean absolute error was 0.18 eV (20% of the mean size) in rev-vdW-DF2, 0.33 (37%) in r²SCAN+rVV10, 0.18 (21%) in optB88-vdW and 0.27 (30%) in RPBE. These are too few for a pass.", "A lower arrangement may exist. A fragment that is no step's reactant has seldom had such a start.", "Of 161 random states and tops on covered faces, a search twice as long from another seed found one lower by over 0.1 eV for 29 (18%), by 1.12 eV at most, and only a higher one for 25. It found one for 1 of the 2 that had none.", "In 14 random cases with no spin in the narrower cells, VASP's r²SCAN+rVV10 gave the saddles' heights over their two ends within 0.008 eV of this program's on average (1.0% of their mean size), and 0.04 eV at worst."], "outcome": "On the lowest proposed path DFT couldn't converge this step's saddle, so the barrier is only an estimate, which may be too high or too low. The top is no stationary point: DFT relaxed it with its reacting coordinates held where PET-MAD's path was highest, and with springs on any other bond within the adsorbate that was about to part. ", "in_rev-vdW-DF2": {"apart": {"Mo((CH3)3CN)2(N(CH3)2)2*": "Mo to 5 Mo; C to 1 Mo (×3); H to 1 Mo (×4); N to 2 Mo (×2); N to 1 Mo"}, "at_the_top": {"bonds_to_the_slab_Å": {"Mo1–Mo(l)": [2.56, 2.85, 2.88, 3.07, 3.43], "C2–Mo(l)": [2.55], "H3–Mo(l)": [2.1], "N15–Mo(l)": [2.05, 2.06], "C16–Mo(l)": [2.65], "H19–Mo(l)": [2.17], "N29–Mo(l)": [2.07, 2.14], "N34–Mo(l)": [2.12], "N43–Mo(l)": [2.1]}, "own_bonds_Å": {"C2–C6": 1.55, "C6–C7": 1.54, "C6–C11": 1.54, "C6–N15": 1.5, "C16–C20": 1.54, "C20–C21": 1.53, "C20–C25": 1.54, "Mo1–N29": 2.15, "C20–N29": 1.51, "Mo1–N34": 2.35, "C30–N34": 1.48, "N34–C35": 1.48, "Mo1–N43": 2.34, "C39–N43": 1.48, "N43–C44": 1.48}, "bader_charge_e": -2.04, "bader_charges_e": {"Mo1": 0.93, "C2": -0.09, "C6": 0.34, "C7": -0.0, "C11": 0.02, "N15": -1.15, "C16": -0.06, "C20": 0.34, "C21": -0.01, "C25": 0.01, "N29": -1.18, "C30": 0.29, "N34": -1.09, "C35": 0.28, "C39": 0.3, "N43": -1.1, "C44": 0.29}, "work_function_eV": {"the_layer_alone": 4.36, "with_it": 3.3}, "wavenumbers_cm-1": "76i 50 68 80 85 94 97 103 127 134 143 147 155 165 171 172 187 199 202 217 224 234 236 245 248 251 258 263 274 291 320 335 339 360 362 389 397 416 431 446 455 463 485 491 514 522 536 549 552 752 757 852 853 869 876 881 885 895 906 924 941 967 968 990 994 999 1004 1055 1061 1091 1095 1114 1117 1118 1121 1155 1160 1170 1179 1188 1195 1287 1287 1321 1329 1351 1357 1367 1372 1388 1394 1397 1398 1402 1404 1411 1412 1415 1418 1419 1422 1428 1430 1435 1440 1444 1456 1465 1466 1500 1514 2624 2652 2829 2857 2866 2867 2871 2878 2884 2886 2908 2910 2916 2936 2937 2949 2957 2958 2972 2978 2993 3024 3033 3038 3047 3068 3070 3072 3089 3131"}}, "notes": ["The clean face's top is no saddle."], "doubts": ["Some of these results are doubtful; see the notes after them."], "notes_on_the_results": {"doubts": ["In rev-vdW-DF2 1 of 4 starts of Mo((CH3)3CN)2(N(CH3)2)2* didn't stay as they were. The lowest of those became Mo((CH3)3CN)2(N(CH3)2)* + N(CH3)2*, 1.15 eV below the given state, which may be short-lived."]}, "run_times": ["a search for a fragment's layers with the learned potential PET-MAD (150 atoms): 8,400 s on 16 vCPUs (Intel Xeon).", "anneals by molecular dynamics, and relaxations with a learned potential, and not DFT (144 atoms): 134 s on one shared H100.", "relaxations with a learned potential, and not DFT (144 atoms): 2 s on one shared H100.", "rev-vdW-DF2 relaxation of a slab in our DFT code, 4 runs (144 atoms): 392 to 1,580 s each on 16 vCPUs (AMD EPYC, Intel Xeon).", "rev-vdW-DF2 single point on a slab in our DFT code, with a search for lower electronic states, 4 runs (144 to 191 atoms): 55 to 416 s each on 16 vCPUs (AMD EPYC, Intel Xeon).", "a search for a fragment's poses with the learned potential PET-MAD (191 atoms): 4,925 s on 16 vCPUs (AMD EPYC).", "a search for a step's saddles with the learned potential PET-MAD (191 atoms): 3,758 s on 16 vCPUs (Intel Xeon).", "rev-vdW-DF2 search for a saddle and its ends in our DFT code, with the learned potential PET-MAD choosing the steps (191 atoms): 4,120 s on 16 vCPUs (AMD EPYC).", "r²SCAN+rVV10 single point on a slab in our DFT code, with a search for lower electronic states, 2 runs (144 to 191 atoms): 178 to 268 s each on 16 vCPUs (AMD EPYC).", "optB88-vdW single point on a slab in our DFT code, with a search for lower electronic states, 2 runs (144 to 191 atoms): 101 s each on 16 vCPUs (Intel Xeon).", "RPBE single point on a slab in our DFT code, with a search for lower electronic states, 2 runs (144 to 191 atoms): 53 to 131 s each on 16 vCPUs (AMD EPYC, Intel Xeon).", "rev-vdW-DF2 force constants of an adsorbate by finite differences in our DFT code, 8 runs (191 atoms): 1,204 to 2,972 s each on 16 vCPUs (AMD EPYC, Intel Xeon)."]}